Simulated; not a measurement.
{"formula": "KAgF3", "space_group": "Pnma", "property": "relaxed structure and formation energy", "method": {"name": "r²SCAN", "program": "dft", "known_error": "On oxides and halides in our tests, it missed measured formation enthalpies by 0.07 eV per atom and volumes by 1% on average. Its competing phases and elements may have used any of our builds. Put on one zero, their energies agreed within 0.13 meV per atom in nine of ten, but about one magnetic run in fifty ended in another state."}, "notes": ["A learned potential took the relaxation's first steps, and DFT finished it. No distortion of lower symmetry was looked for, except any that an order of spins or orbitals brings, so the crystal may be unstable against one.", "The hull is built from a list of measured and predicted phases of these elements, in the same method. Most of those were relaxed by a learned potential and then loosely by DFT, which in a few left the potential's cell as it was.", "In our tests the cohesive energies of 22 transition metals missed by 0.4 eV per atom on average, and a compound carries its elements' errors in proportion.", "A label such as F1 counts that element's sites, in the structure's order.", "The formation energy is relative to bcc K, fcc Ag and F₂ molecules.", "r²SCAN can choose the wrong magnetic order, or give one to a crystal that really has none."], "caution": "Some of these results are doubtful; see the notes after them.", "values": {"formation_energy_eV_per_atom": -2.05, "energy_above_hull_meV_per_atom": 0, "cohesive_energy_eV_per_atom": 3.32, "band_gap_eV": 0.26, "gap_is_direct": false, "least_direct_gap_eV": 0.31, "density_g_per_cm3": 4.23, "volume_Å3_per_atom": 16.01, "magnetic_order": "antiferromagnetic", "kind_of_order_is_decided_in_this_method": true, "net_moment_μB_per_formula_unit": 0.0, "dimensions_of_bonding": 3, "is_polar": false, "nearest_neighbours_Å": {"Ag–F": 2.08, "K–F": 2.68}, "neighbours": {"K": "8 F at 2.68 to 2.95 Å [2 more F at 3.49 to 3.52 Å]", "Ag": "6 F (2 at 2.08, 2 at 2.13 and 2 at 2.40 Å) [AgF₆ octahedron, uneven bonds]", "F1": "2 Ag at 2.13 Å (156° apart) and 2 K at 2.74 and 2.76 Å", "F2": "2 Ag at 2.08 and 2.40 Å (156° apart) and 3 K (1 at 2.68, 1 at 2.93 and 1 at 2.95 Å)"}, "shortest_distances_of_other_pairs_Å": {"K–Ag": 3.54}, "lowest_mixture_of_other_formulas": [{"formula": "K4Ag3F10", "space_group": "I4/mmm", "share_of_atoms": 0.63, "formation_energy_eV_per_atom": -2.14, "structure_is_from": "Alexandria"}, {"formula": "K3Ag4F12", "space_group": "Im-3", "share_of_atoms": 0.281, "formation_energy_eV_per_atom": -1.894, "structure_is_from": "Alexandria"}, {"formula": "KAg4F7", "space_group": "Cm", "share_of_atoms": 0.089, "formation_energy_eV_per_atom": -1.566, "structure_is_from": "Alexandria"}], "energy_above_that_mixture_meV_per_atom": -31}, "measured": ["Measured: volume 16.09 Å³/atom (293 K, diffraction)."], "structure": {"cell": {"a": 6.212, "b": 8.339, "c": 6.179}, "sites": [["K", "4c", 0.0402, 0.25, 0.4916], ["Ag", "4a", 0, 0, 0], ["F", "4c", 0.4783, 0.25, 0.5699], ["F", "8d", 0.2292, 0.5385, 0.6917]], "relaxed_in": "r²SCAN", "before_relaxation": {"source": "a calculated one from the Materials Project", "space_group": "Pnma", "cell": {"a": 6.183, "b": 8.503, "c": 5.997}, "sites": [["K", "4c", 0.0433, 0.25, 0.4904], ["Ag", "4a", 0, 0, 0], ["F", "4c", 0.4894, 0.25, 0.5565], ["F", "8d", 0.2037, 0.5314, 0.7207]]}}, "notes_on_the_results": {"notes": ["Through its 6 F, Ag shares corners with 6 Ag (Ag–F–Ag 156°). That count leaves out K.", "Another structure of this formula, one from the Materials Project in space group Pnma too, lies 5 meV per atom above the crystal, which counts as a tie, and has nearly the same volume.", "Against the structure on which the magnetic orders were first compared, the lowest one's relaxation strains the crystal by up to 2.6% and shifts atoms by up to 0.14 Å.", "The band gap is indirect, from Γ to a point near k = (0.33, 0.5, 0). The least direct gap lies at the zone-boundary point k = (0, 0.5, 0). Here k is in the reciprocal axes of the conventional cell.", "Without a U, the gap in r²SCAN of a compound with moments on an open d shell can be several times too narrow."]}, "run_times": {"relaxation_and_ground_state": ["The learned potential PET-MAD, first guess at the structure, which DFT may not use (20 atoms): 23 s on 4 vCPUs (AMD EPYC).", "r²SCAN single point, 4 runs (20 atoms): from 15 s (96 k-points, light settings) to 26 s (36 k-points, spin-polarised) on 4 vCPUs (AMD EPYC), summing to 89 s.", "r²SCAN single point, 28 runs (spin-polarised): from 7 s (20 atoms, 96 k-points, light settings) to 55 s (20 atoms, 280 k-points) on 16 vCPUs (AMD EPYC), summing to 12 min.", "r²SCAN relaxation, 5 runs (20 atoms): from 19 s (280 k-points, 5 steps) to 2.8 min (280 k-points, spin-polarised, 11 steps) on 16 vCPUs (AMD EPYC), summing to 4.8 min.", "r²SCAN single point with band energies, 3 runs (20 atoms, 280 k-points, spin-polarised): from 32 s (bands at 30 k-points) to 52 s (bands at 134 k-points) on 16 vCPUs (AMD EPYC), summing to 2.0 min.", "Together these used 5.0 vCPU-hours."]}}